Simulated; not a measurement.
{"formula": "LaAuSb2", "space_group": "P4/nmm", "property": "the elastic constants, and the bulk, shear and Young's moduli, in a hybrid", "method": {"name": "small strains in a hybrid, starting from the crystal as relaxed in HSEsol", "program": "dft", "run_in": "HSEsol", "as_run": ["The DFT code strained the relaxed crystal in HSEsol. Its stresses are corrected for a coarse k-mesh by runs of r²SCAN. r²SCAN has next to no gap there, so a second coarse mesh checks that correction."], "in_general": "The crystal is strained slightly along each independent direction, in the hybrid that relaxed it and its own magnetic order. Each cell's atoms are relaxed on a coarse k-mesh, and r²SCAN's change of stress on a fine one corrects for that, except in a magnetic or correlated insulator, or where a strain nearly closes r²SCAN's gap. The moduli are Hill's means at 0 K. The DFT code relaxes the crystal and each strained cell's atoms, and gives the stresses. Our own scripts combine them and fit the constants.", "caveats": ["Those differ slightly, which adds to the error of any difference between the runs, and can by itself fail a check."]}, "caution": "Some of these results are doubtful; see the notes after them.", "structure": {"origin_choice": 2, "cell": {"a": 4.383, "c": 10.553}, "sites": [["La", "2c", 0.25, 0.25, 0.2537], ["Au", "2a", 0.75, 0.25, 0], ["Sb", "2b", 0.75, 0.25, 0.5], ["Sb", "2c", 0.25, 0.25, 0.8309]], "relaxed_in": "HSEsol", "starting_structure": "a measured one from the Crystallography Open Database"}, "values": {"bulk_modulus_in_GPa": 78, "shear_modulus_in_GPa": 39, "Young's_modulus_in_GPa": 101}, "notes_on_the_results": {"notes": ["The DFT code strained the relaxed crystal in HSEsol. Its stresses are corrected for a coarse k-mesh by runs of r²SCAN. r²SCAN has next to no gap there, so a second coarse mesh checks that correction.", "Elastic constants in GPa (atoms relaxed under strains of about 2%, x along a and y in the plane of a and b): C₁₁ = 140, C₁₂ = 58.3, C₁₃ = 53.1, C₃₃ = 105, C₄₄ = 35.8, C₆₆ = 54.9.", "A polycrystal, by Hill's mean: bulk modulus 78.4 GPa, shear modulus 39.2 GPa, Young's modulus 101 GPa, Poisson's ratio 0.29.", "A strain moves atoms by up to 0.06 Å, so a constant may depend on the strain's size.", "With 147 k-points on the coarse mesh in place of 64, the bulk and shear moduli are 78.4 and 38.5 GPa, and single strains' stiffnesses move by up to 6%.", "Held at HSEsol's lattice and not its own, and with its atoms relaxed, r²SCAN gives a bulk modulus of 85.6 GPa and a shear modulus of 35.3 GPa."], "on_the_method": {"caveats": ["With 147 k-points on the coarse mesh in place of 64, the bulk and shear moduli are 78.4 and 38.5 GPa, and single strains' stiffnesses move by up to 6%."]}}, "run_times": {"this_calculation": ["r²SCAN relaxation in a fixed cell for the elastic constants, 5 runs (8 atoms, 1,792 k-points): from 30 s (3 steps) to 5.3 min (7 steps) on 16 vCPUs, summing to 11 min.", "HSEsol relaxation in a fixed cell for the elastic constants, 4 runs (8 atoms, 64 k-points): from 1.9 min (3 steps) to 4.6 min (6 steps) on 16 vCPUs (AMD EPYC), summing to 13 min.", "r²SCAN single point for the elastic constants, 8 runs (8 atoms): from 8 s (64 k-points) to 16 s (147 k-points) on 4 vCPUs, summing to 85 s.", "r²SCAN single point for the elastic constants, 4 runs (8 atoms, 1,792 k-points): 20 to 54 s each on 16 vCPUs, summing to 2.5 min.", "HSEsol single point for the elastic constants, 4 runs (8 atoms, 147 k-points): 1.9 to 9.8 min each on 16 vCPUs (AMD EPYC), summing to 17 min.", "Together these used 12 vCPU-hours."]}}